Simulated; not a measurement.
{"film": "Ru", "face": "Ru(0001)", "precursor": "RuOF4", "co_reactants": ["CO"], "about": "A calculated cycle of thermal atomic layer deposition (ALD), in growth on one face of the film itself, so it says nothing of nucleation on another material. Its values are calculated, and use a measurement only where they say so. The precursor and the process may never have been tried, and volatility wasn't calculated. * marks an adsorbed species, (g) a gas and (s) a solid. Formulas show which atoms are joined, and no multiple bonds.", "caveat": "In rev-vdW-DF2's tests of this slab with Cl, CO and an adatom, a finer k-mesh than the energies' moved an energy of adsorption by up to 0.01 eV (0.5%), a wider cell (where the site was the same) by 0.01 eV (0.6%), and more held layers by 0.07 eV (3.3%), where the percentages are of those energies' mean size.", "series": ["Thermal ALD on Ru(0001) with CO, in which the metal's precursor changes", "Thermal ALD on Ru(0001) from RuOF4, in which the co-reactant changes", "Thermal ALD from RuOF4 and CO, in which the film or its face changes"], "conditions": "RuOF4 at 10 Pa for 2 s, then CO at 100 Pa for 10 s, each followed by 5 s in vacuum.", "method": {"slab": "The slab was cut from the crystal at rev-vdW-DF2's lattice (a = 2.711, c = 4.276 Å), and is 6.4 Å thick, with its lowest 50% of atoms held.", "dft": "Plane-wave PAW DFT in our DFT code. Each adsorbed fragment and each step was calculated alone on a slab about 11 to 14 Å wide. Learned potentials proposed poses and paths, and rev-vdW-DF2 gave the structures and the adsorbates' harmonic vibrations. r²SCAN+rVV10, optB88-vdW and RPBE are single points on those. optB88-vdW is close kin to rev-vdW-DF2, so their agreement shows little. RPBE has no dispersion, and can leave a molecule unbound on those structures, which acts as a false barrier to its landing, so its kinetics means little for bulky precursors.", "network": "The steps were listed by rule: the loss of each ligand, the scissions of small fragments, chosen transfers of H and of ligands, and the ways to volatile products. A step outside that list may be faster. A metal complex or silane that any of our cycles doses is taken only in the pose in which it lands, even where a step makes it on the face. Some have a form that is lower by 0.2 to about 2 eV, so such a step can be far too slow. No step here joins C* to C2*, which can matter. ", "rates": "Harmonic transition-state theory, on the adsorbates' own modes less a saddle's lowest, with those under 50 cm⁻¹ raised to that, and ideal gases with their full entropy. There's no tunnelling, and equivalent paths count once. Diffusion and a molecule's landing in its adsorbed state are assumed to have no barrier. An atom joins or leaves a solid, with no barrier, as a bare adatom. On a flat face a lone one usually lies well above the solid, so the last ligand may leave more easily at a real step or island. A metal atom can also do so with one of the face's O, as at a kink, and in a further run with one halogen. Either can give etching, which may or may not be real. Where DFT's layers of a compound film's own elements, or of Al or Zn, gather into islands, atoms also pass straight between those and the solids, which can speed etching as well as growth, though a step's values are a lone adatom's. Other atoms first have to leave theirs.", "simulation": "Our own mean-field rate equations, with 15 sites a nm² and nothing fitted to measurements, ran from the clean face for up to 100 cycles. Residues can go on building up for thousands, so even a growth that isn't marked as still changing may later fall, or stop. By-products never return, one with a metal, Si or B but no C or H leaves no faster than its vapour pressure in that functional allows (where it isn't also a reactant, and the calculated solids and 100 Pa of O2 can make it up; RPBE's is often many powers of ten above the others', and can give false etching), and the face keeps its structure. In a cycle, residues stay on top and block the face, and a solid that their chemical potentials favour is only noted. The precursor was also run by itself, on the steps that all its cycles on this face share, and once more with its metal's carbides, nitrides, oxides and phosphides free to grow and one atomic layer of the film within reach. Any carbon of its own can also become graphite, with no barrier, in a third such run, and in no other. In those three its own O, and its N except on a nitride, are crowded as its other fragments are. No other solid has a surface of its own, so the model can miss the growth of an oxide that ends a real window. The cycles ended sooner only where they repeated exactly, or were very slow to integrate. Any others are marked as still changing if their deposit varied by over 5% plus 0.005 atoms a nm² in the last 30, unless they swing. A swing's mean can depend on the time steps. Bare foreign adatoms that are under 1e-20 a site name no solid, unless the face also holds islands of them, or bare carbon chains. A gas whose solids weren't calculated is assumed to have another halide's vapour pressure: RuF3 takes RhF3's, RuF4 takes RhF4's, RuOF3 takes MoOF3's, RuOF2 takes MoOF2's and RuOF takes MoOF's. In rev-vdW-DF2 at 300 °C, 37 pairs of one metal's like chlorides, bromides and iodides, of which at least one was under 100 Pa, differed by a mean 0.8 powers of ten (6% of the free energy of vaporisation), and Mo's and Rh's fluorides by up to 4.", "crowding": "A fragment's binding weakens as in DFT's layers of it, or of one with the same two or more atoms other than H, and steeply beyond the densest, which a small cell can make too sharp for a large ligand. Any other, and NH3, is raised by the layer's spreading pressure times its van der Waals footprint, and if it's volatile by at most its binding. Any attraction in DFT's layers is left out, unless single atoms gather into islands. A gas with a calculated vapour pressure counts as volatile above 1e-4 Pa, a sharp switch that can itself start or stop the growth. Only this cycle's own layers lend their curves, so another cycle on this face may crowd the same fragment differently. A molecule that may lie on top of the layer takes almost no room, so one that evaporates slowly can pile up past a layer. A metal complex's saddle is raised as its reactants are, and any other by the mean of its two sides. There are no hydrogen bonds between unlike species, so NH3 and H2O are hindered too much. In 5678 of our rev-vdW-DF2 calculations of a fragment or a saddle in a layer of another, made after this rule was chosen, the mean rise was 0.52 eV, and 0.80 eV by this rule, whose mean error was 0.50 eV (77% of the rises' mean size). 40% of those layers were of O, CO, Cl or F, and 75% on pure metals. A full layer can jam, since a step's products need their whole size in it, which can give a false lack of growth. Growth can be very sensitive to those sizes: making one residue 7% smaller cut one cycle's a hundredfold, and giving fragments that differ only in H their own sizes, in place of one, moved some onsets by over 200 K, in several functionals alike. The model also assumes that H crowds only H, that bare metal atoms crowd only each other, that a co-reactant's own O, N, halogen, Si, B, Al or Zn species crowd only each other (but for O beside a halide or oxide precursor), and that all the rest crowd each other. In DFT's layers those groups do crowd each other. The assumption stands in for a real layer's defects and for reactions on top of it, so the groups' amounts can add up to more than a real face holds. One further run has a single group."}, "checks_against_measurements": ["This model missed our pass mark against published processes (70% of each outcome right, and temperatures within 50 K, better than guessing their median and 75% in order). So did an earlier version, whose cases guided its changes. It ran at its own doses, on flat faces, and is fitted to no case, but wasn't built blind to any. Growth counted, self-limited or not, at any temperature that the paper tried, unless one foreign solid stayed favoured. The figures are rev-vdW-DF2's. Its new cases are too few for a pass. Of 6 processes that grew the metal, it grew it in 3, but all of those are just old cases with one more dose. In 6 that grew an oxide or a nitride, it grew no metal, but nothing else either. For 7 precursors, its temperatures of decomposition were a mean 219 K from the published ones (42% of the absolute temperature; +162 K with its sign), or 120 K (23%; +40 K) if their carbon can become graphite, against 85 K for guessing their median. Many of the published ones are only upper bounds, and one is disputed. On the old cases, which are no test of the changes, it grew the metal in 19 of the 24 that did (RPBE in 4, and rev-vdW-DF2 in 2 if every adsorbate crowds every other), and wrongly in 3 of the 11 that didn't. It was off by 78 K (16%; +58 K) in 18 lowest reported temperatures of growth, against 47 K for guessing, and by 267 K (50%; +255 K) in 8 of decomposition, or 126 K (24%; +37 K) with graphite, against 86 K. Temperatures outside 50 to 650 °C count as those ends, and without graphite 9 of the 15 precursors didn't decompose below 650 °C. Most of the processes that grew the metal burn the ligands of Ru, Rh or Ir, and none confirms the model's growth from a chloride, or of a silicide or an aluminide.", "Against the tabulated enthalpies of 26 whole reactions of 12 precursors (halides, carbonyls and RuO₄), for each molecule of precursor, the mean absolute error was 1.57 eV (47% of the mean size) in rev-vdW-DF2, 1.59 (47%) in r²SCAN+rVV10, 1.94 (57%) in optB88-vdW and 1.76 (52%) in RPBE. Every one was too far uphill in every method, so the methods' spread doesn't show this error. VASP repeated three of them in all but RPBE, and was a further 0.05 to 0.36 eV uphill (2% to 13% of the error). In rev-vdW-DF2, 93 differences between them of over 0.3 eV (5.1 on average) were 15% off, and 95% had the right sign. So rev-vdW-DF2 missed our pass mark (0.5 eV and 15%). For 3 that burn two precursors' ligands, the mean absolute error was 5.53 eV (8.9% of the mean size) in rev-vdW-DF2, 4.46 (7.1%) in r²SCAN+rVV10, 5.67 (9.1%) in optB88-vdW and 4.88 (7.8%) in RPBE. So rev-vdW-DF2 missed our pass mark (the same).", "Against 15 barriers of small molecules on Ru, Rh, Ir and NiAl, derived from measurements (three are those of functionals that match molecular beams, one of them RPBE), the mean absolute error was 0.41 eV (46% of the mean size) in rev-vdW-DF2, 0.50 (55%) in r²SCAN+rVV10, 0.35 (39%) in optB88-vdW and 0.16 (18%) in RPBE. On average rev-vdW-DF2 put the 7 from the gas 0.56 eV (77%) too low, the 5 splittings on the surface 0.29 eV (31%) too low and the 3 recombinations 0.28 eV (22%) too high. In rev-vdW-DF2, 29 differences between them of over 0.2 eV (0.87 on average) were 58% off, and 86% had the right sign. So rev-vdW-DF2 missed our pass mark (0.2 eV and 25%, with differences under 50% off and 85% right in sign). RPBE met it. Trends between faces are barely tested. No measured case had a halogen, a precursor or a large ligand, or was on Mo or a silicide.", "Against 9 binding energies of H, O and small molecules on Ru, Rh and Ir, derived from measurements, the mean absolute error was 0.33 eV (29% of the mean size) in rev-vdW-DF2, 0.49 (43%) in r²SCAN+rVV10, 0.33 (29%) in optB88-vdW and 0.29 (25%) in RPBE. In rev-vdW-DF2, all of them were too strong. RPBE's error is mostly that of NH₃ and two alkanes, which it binds too weakly or not at all. In rev-vdW-DF2, 7 differences between them of over 0.2 eV (0.61 on average) were 25% off, and 100% had the right sign. So rev-vdW-DF2 missed our pass mark (0.2 eV and 25%, with differences under 50% off and 85% right in sign). Trends between faces are barely tested. No measured case had a halogen, a precursor or a large ligand, or was on Mo or a compound."], "this_network": {"fragments": 33, "steps": {"with a saddle": 33, "with no saddle on their lowest proposed path": 1, "with an estimated top": 1, "dropped, since a fragment of theirs falls apart by itself": 1}, "layers": 5}, "how_steps_are_given": "All are for the bare face, and count from reactants that lie apart, so crowding changes them. A rate is the constant times each reactant's coverage, and a landing's is for one site at its dose's pressure. The bonds and the prefactor are rev-vdW-DF2's, and the prefactor goes with the electronic barrier at 300 °C. The lists of fastest steps rank only scissions, chosen transfers and desorption, and not additions or most other reverse steps, which may be faster.", "cycle": {"simulation": "rev-vdW-DF2's at 375 °C", "outcome": "self-limited growth", "its last cycle's balance for each Ru atom, to two figures, without traces but with side reactions, which an endless supply of gas can make huge": "31 RuOF4(g) + 32 CO(g) → Ru(s) + 28 RuF4(g) + 2.3 RuOF3(g) + 3.2 CF2O(g) + 28 CO2(g) + 0.057 O2(g)", "doubt": "On a real face they may stay, or react in another way.", "route": "One closed route along that cycle's net flows, for one unit of Ru. Others run beside it, so its net reaction needn't be the balance.", "net": {"reaction": "RuOF4(g) + 3 CO(g) → Ru(s) + 2 CF2O(g) + CO2(g)", "electronic energy, and free energy at 200, 300 and 400 °C with each gas at 1 bar, in eV": {"rev-vdW-DF2": [-5.48, -4.4, -4.21, -4.02], "r²SCAN+rVV10": [-5.76, -4.68, -4.49, -4.3], "optB88-vdW": [-5.03, -3.95, -3.76, -3.57], "RPBE": [-4.74, -3.66, -3.47, -3.28]}, "agreement": "The functionals agree on the sign at 300 °C, where they differ by up to 1.02 eV, or 26% of its mean size.", "by_other_methods": {"about": "Enthalpy at 298 K, partly from measurement. The gases and the solid's free atoms are in each method, in Gaussians, with rev-vdW-DF2's vibrations. The atoms condense by their elements' measured enthalpies of sublimation (CRC Handbook, 2000), and a compound forms from its elements in rev-vdW-DF2. It has no spin–orbit coupling, whose lowering of a heavy atom would put deposition further downhill. No rate or simulation uses it. Against the tabulated enthalpies of 12 reductions of gaseous halides and oxides by H₂, the mean absolute error was 0.46 eV (20% of the mean size) in ωB97M-V, 0.55 (23%) in ωB97M(2) and 0.35 (15%) in CCSD(T). So ωB97M-V missed our pass mark (0.5 eV and 15%). On the 26 reactions by which the slabs' methods were checked, the mean absolute error was 0.72 eV (21% of the mean size) in ωB97M-V, 0.85 (25%) in ωB97M(2) and 0.32 (9.4%) in CCSD(T). On the 3 that burn ligands, the mean absolute error was 1.68 eV (2.7% of the mean size) in ωB97M-V, 1.68 (2.7%) in ωB97M(2) and 0.32 (2.1%) in CCSD(T) (on the 1 that gave a value). No scored case had Rh or Ir.", "enthalpy_at_25_°C_eV": {"CCSD(T)": -5.69, "ωB97M-V": -6.25, "ωB97M(2)": -5.22}}}, "doses": [{"dose": "RuOF4", "sum": "RuOF4(g) → Ru(s) + 4 F* + O*", "steps": [{"step": "RuOF4(g) → RuOF4*", "rev-vdW-DF2": [-4.61, 0.0, 3.8, 3.7, 3.7], "r²SCAN+rVV10": [-5.4, 0.0, 3.8, 3.7, 3.7], "optB88-vdW": [-4.69, 0.0, 3.8, 3.7, 3.7], "RPBE": [-2.98, 0.0, 3.8, 3.7, 3.7]}, {"step": "RuOF4* → RuF4* + O*", "rev-vdW-DF2": [-0.75, 0.06, 12.2, 12.3, 12.3], "r²SCAN+rVV10": [-0.9, 0.02, 12.5, 12.6, 12.6], "optB88-vdW": [-0.83, 0.05, 12.3, 12.4, 12.4], "RPBE": [-0.64, 0.04, 12.3, 12.4, 12.5], "bonds_at_the_saddle": "Ru–O 2.46 Å", "log10_prefactor": 12.8}, {"step": "RuF4* → RuF3* + F*", "rev-vdW-DF2": [-0.51, 0.17, 10.8, 11.1, 11.4], "r²SCAN+rVV10": [-0.37, 0.31, 9.4, 9.9, 10.3], "optB88-vdW": [-0.41, 0.25, 10.0, 10.4, 10.8], "RPBE": [-0.64, 0.02, 12.4, 12.4, 12.5], "bonds_at_the_saddle": "Ru–F 2.14 Å", "log10_prefactor": 12.6}, {"step": "RuF3* → RuF2* + F*", "rev-vdW-DF2": [0.01, 0.43, 8.9, 9.7, 10.3], "r²SCAN+rVV10": [0.03, 0.49, 8.4, 9.3, 9.9], "optB88-vdW": [0.03, 0.44, 8.9, 9.7, 10.2], "RPBE": [-0.04, 0.34, 10.0, 10.6, 11.0], "bonds_at_the_saddle": "Ru–F 2.99 Å", "log10_prefactor": 13.6}, {"step": "RuF2* → RuF* + F*", "rev-vdW-DF2": [-0.41, 0.16, 11.4, 11.7, 11.9], "r²SCAN+rVV10": [-0.42, 0.18, 11.1, 11.5, 11.7], "optB88-vdW": [-0.41, 0.15, 11.5, 11.7, 11.9], "RPBE": [-0.38, 0.15, 11.5, 11.8, 12.0], "bonds_at_the_saddle": "Ru–F 2.54 Å", "log10_prefactor": 13.1}, {"step": "RuF* → Ru* + F*", "rev-vdW-DF2": [0.7, 1.0, 3.1, 4.5], "r²SCAN+rVV10": [0.65, 1.5, 3.4, 4.8], "optB88-vdW": [0.68, 1.09, 1.3, 3.3, 4.7], "RPBE": [0.92, 1.28, -0.8, 1.6, 3.2], "bonds_at_the_saddle": "Ru–F 2.66 Å", "log10_prefactor": 12.9}, {"step": "Ru* → Ru(s)", "reaction_energy_eV": {"rev-vdW-DF2": -1.34, "r²SCAN+rVV10": -1.37, "optB88-vdW": -1.26, "RPBE": -1.24}}]}, {"dose": "CO", "sum": "3 CO(g) + 4 F* + O* → 2 CF2O(g) + CO2(g)", "steps": [{"step": "CO(g) → CO*", "times": "3", "rev-vdW-DF2": [-2.03, 0.0, 5.2, 5.1, 5.1], "r²SCAN+rVV10": [-2.22, 0.0, 5.2, 5.1, 5.1], "optB88-vdW": [-1.99, 0.0, 5.2, 5.1, 5.1], "RPBE": [-1.65, 0.0, 5.2, 5.1, 5.1]}, {"step": "CO* + F* → CFO*", "times": "2", "rev-vdW-DF2": [1.04, 1.34, -2.6, -0.1, 1.6], "r²SCAN+rVV10": [1.15, 1.39, -3.2, -0.6, 1.2], "optB88-vdW": [1.42, -3.5, -0.8, 1.0], "RPBE": [1.5, -4.3, -1.5, 0.4], "bonds_at_the_saddle": "C–F 1.46 Å", "log10_prefactor": 11.7}, {"step": "CFO* + F* → CF2O*", "times": "2", "rev-vdW-DF2": [0.89, 0.96, 1.3, 3.0, 4.3], "r²SCAN+rVV10": [0.98, 1.03, 0.5, 2.4, 3.8], "optB88-vdW": [0.93, 0.99, 0.9, 2.7, 4.0], "RPBE": [0.93, 1.03, 0.5, 2.4, 3.8], "bonds_at_the_saddle": "C–F 1.50 Å", "log10_prefactor": 11.5}, {"step": "CF2O* → CF2O(g)", "times": "2", "rev-vdW-DF2": [0.88, 0.88, 8.1, 9.6, 10.7], "r²SCAN+rVV10": [1.12, 1.12, 5.5, 7.5, 8.9], "optB88-vdW": [0.91, 0.91, 7.7, 9.3, 10.4], "RPBE": [-0.01, 0.0, 13.0, 13.1, 13.1], "log10_prefactor": 17.3}, {"step": "CO* + O* → CO2*", "rev-vdW-DF2": [1.39, 1.67, -4.9, -1.8, 0.4], "r²SCAN+rVV10": [1.45, 1.85, -6.7, -3.3, -0.9], "optB88-vdW": [1.46, 1.68, -5.0, -1.9, 0.3], "RPBE": [1.5, 1.68, -4.9, -1.8, 0.3], "bonds_at_the_saddle": "O–C 1.69 Å", "log10_prefactor": 12.9}, {"step": "CO2* → CO2(g)", "rev-vdW-DF2": [0.5, 0.5, 10.9, 11.8, 12.4], "r²SCAN+rVV10": [0.74, 0.74, 8.3, 9.7, 10.6], "optB88-vdW": [0.45, 0.45, 11.4, 12.2, 12.8], "RPBE": [-0.37, 0.0, 13.0, 13.1, 13.1], "log10_prefactor": 16.2}]}]}, "competing_reactions": {"fastest_steps_of_each_reactant_and_ligand": {"RuOF4*": [{"step": "RuOF4* → RuF4* + O*", "values": "as above"}, {"step": "RuOF4* → RuOF3* + F*", "rev-vdW-DF2": [-0.41, 0.25, 10.8, 11.2, 11.5], "r²SCAN+rVV10": [-0.43, 0.31, 10.1, 10.7, 11.1], "optB88-vdW": [-0.43, 0.24, 10.8, 11.3, 11.6], "RPBE": [-0.56, 0.14, 11.9, 12.2, 12.4], "bonds_at_the_saddle": "Ru–F 2.35 Å", "log10_prefactor": 13.4}, {"step": "RuOF4* → RuOF4(g)", "rev-vdW-DF2": [4.61, 4.61, -31.1, -22.7, -16.8], "r²SCAN+rVV10": [5.4, 5.4, -39.6, -29.7, -22.7], "optB88-vdW": [4.69, 4.69, -32.0, -23.4, -17.4], "RPBE": [2.98, 2.98, -13.8, -8.4, -4.6], "log10_prefactor": 17.8}], "CO*": [{"step": "CO* → CO(g)", "rev-vdW-DF2": [2.03, 2.03, -5.3, -1.7, 0.8], "r²SCAN+rVV10": [2.22, 2.22, -7.3, -3.4, -0.6], "optB88-vdW": [1.99, 1.99, -4.8, -1.3, 1.1], "RPBE": [1.65, 1.65, -1.2, 1.7, 3.7], "log10_prefactor": 16.2}, {"step": "CO* → C* + O*", "rev-vdW-DF2": [-0.25, 2.03, -8.7, -5.1, -2.5], "r²SCAN+rVV10": [-0.44, 2.07, -9.1, -5.4, -2.8], "optB88-vdW": [-0.18, 2.13, -9.8, -5.9, -3.2], "RPBE": [0.21, 2.42, -12.9, -8.5, -5.4], "bonds_at_the_saddle": "C–O 1.77 Å", "log10_prefactor": 12.8}]}, "the_precursor_alone": {"gases_given_off_less_taken_up_per_nm2": {"RuOF4(g)": -13, "RuF4(g)": 11, "RuOF3(g)": 1.0, "O2(g)": 0.063}, "left_on_each_nm2": {"O*": 12, "F*": 4.1}, "doubt": "On a real face they may stay, or react in another way.", "one_of_its_routes": "RuOF4(g) → RuF4(g) + O*", "steps": [{"step": "RuOF4(g) → RuOF4*", "values": "as above"}, {"step": "RuOF4* → RuF4* + O*", "values": "as above"}, {"step": "RuF4* → RuF4(g)", "rev-vdW-DF2": [4.07, 4.07, -24.4, -17.0, -11.8], "r²SCAN+rVV10": [4.28, 4.28, -26.6, -18.8, -13.4], "optB88-vdW": [4.19, 4.19, -25.6, -18.0, -12.7], "RPBE": [2.42, 2.42, -6.8, -2.5, 0.6], "log10_prefactor": 18.8}]}, "by_thermodynamics": {"about": "Each reactant's most favourable overall reaction by itself or with the film, whatever its rate, among the calculated solids and this network's gases, by rev-vdW-DF2's free energy at 300 °C.", "RuOF4": {"reaction": "1/2 Ru(s) + RuOF4(g) → 1/2 RuO2(s) + RuF4(g)", "electronic energy, and free energy at 200, 300 and 400 °C with each gas at 1 bar, in eV": {"rev-vdW-DF2": [0.01, -0.09, -0.11, -0.13], "r²SCAN+rVV10": [-0.68, -0.78, -0.8, -0.82], "optB88-vdW": [-0.16, -0.26, -0.28, -0.3], "RPBE": [0.09, -0.01, -0.03, -0.05]}, "agreement": "The functionals agree on the sign at 300 °C, where they differ by up to 0.77 eV, or 252% of its mean size."}, "CO": {"reaction": "CO(g) → 1/2 C(s) + 1/2 CO2(g)", "electronic energy, and free energy at 200, 300 and 400 °C with each gas at 1 bar, in eV": {"rev-vdW-DF2": [-1.27, -0.76, -0.67, -0.58], "r²SCAN+rVV10": [-1.33, -0.83, -0.73, -0.64], "optB88-vdW": [-1.21, -0.71, -0.62, -0.53], "RPBE": [-0.57, -0.47, -0.38]}}}, "decomposition_in_the_gas": {"method": "Single points in Gaussian bases in our DFT code, on PBE0-D3(BJ) structures, for the single steps that a search with the learned potential OrbMol-v2 found likeliest. Saddles have transition-state theory's rates, and bonds that break without one a ceiling, from rejoining at every collision. The rates are for 10 Pa of the vapour in 100 Pa of N2, and are forward ones alone, so less is lost where the products rejoin. Surfaces, chains and routes of several steps aren't counted, and can be far faster. Against 5 measured rates of silanes' and aluminium alkyls' eliminations at high pressure, the rates were off by a mean factor of 18.1 in ωB97M-V, 19.8 in PBE0-D3(BJ) and 86.0 in r²SCAN-D4. As free-energy barriers, in ωB97M-V, 8 differences between them of over 0.2 eV (0.68 on average) were 29% off, and 100% had the right sign. So ωB97M-V missed our pass mark (tenfold, with differences under 50% off and 85% right in sign). No transition metal's rate was checked, nor the slowing at low pressure. These rates aren't in the simulation.", "RuOF4": {"fastest_at_400_°C": "RuOF4 → RuOF3 + F", "log10 of a ceiling on the calculated channels' forward rate per second at 200, 300 and 400 °C": {"ωB97M-V": [-12.8, -8.1, -4.8], "PBE0-D3(BJ)": [-13.3, -8.5, -5.2], "r²SCAN-D4": [-17.9, -12.1, -8.2], "ωB97M(2)": [-15.1, -9.9, -6.4], "CCSD(T)": [-14.0, -9.0, -5.7]}}, "CO": {"fastest_at_400_°C": "CO → C + O", "log10 of a ceiling on the calculated channels' forward rate per second at 200, 300 and 400 °C": {"ωB97M-V": [-111.6, -90.9, -76.4], "PBE0-D3(BJ)": [-109.4, -89.1, -74.9], "r²SCAN-D4": [-109.3, -89.1, -74.8], "ωB97M(2)": [-111.2, -90.6, -76.1], "CCSD(T)": [-109.4, -89.2, -74.9]}}}}, "simulated_growth": {"about": "Simulated every 25 °C. Growth is the metal's atoms a nm² in the last cycle, and counts from 0.15. It's unlimited, as in chemical vapour deposition, if it's over 30 or if a dose of the precursor by itself still deposits over a quarter as much after 200 to 1,900 s of it, on the shared steps, which lack any traps or routes that this cycle's add. That deposit may then still be changing, by tenfold or more. What one reactant deposits otherwise is named at about that share, and etching is a net loss of the metal. Such rates assume an endless supply of gas. Self-limited growth needn't be saturated, since the cycle may clear the residues that stop a reactant by itself. A window is where growth is self-limited, the metal's share of the deposit is within 9 at.% of the film's, the precursor doesn't go on depositing with its residues, and no foreign solid is named. One is named only if it's favoured at the end of every dose (in unlimited growth, of the precursor's), among the elements and the incomplete set of compounds, nearly all binary, that were calculated. The face also has to hold over one atom a nm² of each of its foreign elements, even if only in whole ligands, so a solid may be favoured within a window too. Of several, the one that gains most for each of its atoms is named, though another may be more stable. All four functionals put every checked deposition from a halide, a carbonyl or RuO4 too far uphill, by about half of its enthalpy's mean size, so a lack of growth, or etching, may be false even where they agree.", "doubt": "That rate is an upper bound, and the pressure can be several powers of ten off, so any etching, onset or end of growth there is unsure.", "rev-vdW-DF2": {"outcomes": {"50 to 325 °C": "no growth of Ru", "350 to 650 °C": "self-limited growth"}, "°C": [100, 200, 250, 300], "Ru in a cycle": [0, 0, 0, 0], "Ru from the precursor alone": [0, 0, 0, 0, 0, 0, 0], "at_325_°C_where_the_cycles_give_no_growth": {"left_on_each_nm2": {"CO*": 1.8}, "most_limiting_step": "RuF* → Ru* + F*, in the dose and purge of RuOF4. Made ten times faster both ways, it raises the growth a few cycles later from 0.078 to 0.38, the most of 10 tried that pile up no residue. Over the last 20 of 200 more cycles the mean growth is 0.38 with that haste, and 0.078 without. It makes a bare adatom, which real growth may not need."}}, "r²SCAN+rVV10": {"outcomes": {"50 to 325 °C": "no growth of Ru", "350 to 650 °C": "self-limited growth"}, "°C": [100, 200, 250, 300], "Ru in a cycle": [0, 0, 0.023, 0], "Ru from the precursor alone": [0, 0, 0, 0, 0, 0, 0], "at_325_°C_where_the_cycles_give_no_growth": {"left_on_each_nm2": {"CO*": 4.8}, "most_limiting_step": "RuF* → Ru* + F*, in the dose and purge of RuOF4. Made ten times faster both ways, it raises the growth a few cycles later from 0.056 to 0.34, the most of 12 tried that pile up no residue. Over the last 20 of 200 more cycles the mean growth is 0.34 with that haste, and 0.056 without. It makes a bare adatom, which real growth may not need."}}, "optB88-vdW": {"outcomes": {"50 to 125 °C": "no growth of Ru", "150 °C": "self-limited growth", "175 to 325 °C": "no growth of Ru", "350 to 650 °C": "self-limited growth"}, "°C": [100, 200, 250, 300], "Ru in a cycle": [0, 0, 0], "Ru from the precursor alone": [0, 0, 0, 0, 0, 0, 0], "at_125_°C_where_the_cycles_give_no_growth": {"left_on_each_nm2": {"F*": 2.2, "CO*": 2.1, "RuF3*": 1.9, "O*": 1.1}, "most_limiting_step": "CO* → CO(g), in the dose and purge of RuOF4. Its barrier on the bare face is 1.99 eV. Made ten times faster both ways, it raises the growth a few cycles later from 0.014 to 0.038, the most of 9 tried that pile up no residue. Over the last 20 of 200 more cycles the mean growth is 0.032 with that haste, and 0.014 without."}}, "RPBE": {"outcomes": {"50 to 300 °C": "no growth of Ru", "325 to 650 °C": "etching"}, "°C": [100, 200, 250, 300], "Ru in a cycle": [0, 0, 0], "Ru from the precursor alone": [0, 0, 0, 0, 0, -0.017, -1.6], "at_300_°C_where_the_cycles_give_no_growth": {"left_on_each_nm2": {"F*": 7.0}}}, "rev-vdW-DF2, if every adsorbate crowds every other": {"50 to 325 °C": "no growth of Ru", "350 to 650 °C": "self-limited growth"}, "rev-vdW-DF2, if a metal atom can join or leave the film with one halogen, as at a kink": {"50 to 175 °C": "no growth of Ru", "200 to 475 °C": "self-limited growth", "500 to 650 °C": "etching"}}, "one_simulated_cycle": {"about": "Only the largest amounts are given.", "doses": [{"dose": "RuOF4", "gases_given_off_less_taken_up": {"RuOF4(g)": -14, "RuF4(g)": 12, "RuOF3(g)": 1.1, "O2(g)": 0.025}, "left_after_its_purge": {"O*": 13, "F*": 2.9}}, {"dose": "CO", "gases_given_off_less_taken_up": {"CO(g)": -14, "CO2(g)": 13, "CF2O(g)": 1.4}, "left_after_its_purge": {}}]}, "simulated_window_up_to_400_°C": {"RPBE": "none", "rev-vdW-DF2, if a metal atom can join or leave the film with one halogen, as at a kink": "200 to 400 °C", "caveat": "Within rev-vdW-DF2's window, a long dose of the precursor by itself favours solid RuO2. It might go on decomposing on that solid, which the model can't show, so a real window may end far lower.", "solids_within_a_cycle": "The model keeps such atoms on top, for another dose to remove, so a real film may be less pure, or that solid."}}